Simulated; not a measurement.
{"formula": "Na2CdNiF6", "space_group": "P2_1/c", "property": "magnetic ground state among collinear orders", "method": {"name": "r²SCAN+U (U = 2.4 eV on Ni)", "program": "dft", "known_error": "On oxides and halides with a U in our tests, it told rightly whether a magnet has a net moment or is an antiferromagnet in 158 of 184, missed measured ordered moments by 0.3 μB on average, and gave an order to 10 of 11 that really have none. Its competing phases and elements may have used any of our builds. Put on one zero, their energies agreed within 0.13 meV per atom in nine of ten, but about one magnetic run in fifty ended in another state."}, "notes": ["The moments are spins alone, and a site's is that within a sphere whose radius is about 0.4 of its atom's shortest bond.", "In our tests on five chlorides and bromides, the gap in r²SCAN with a U was up to 1.5 eV too narrow. We have tested no fluoride, whose gap may be several eV too narrow."], "caution": "Some of these results are doubtful; see the notes after them.", "structure": {"cell": {"a": 5.486, "b": 5.752, "c": 9.615, "beta": 124.32}, "sites": [["Na", "4e", 0.2694, 0.0641, 0.7494], ["Cd", "2a", 0, 0, 0], ["Ni", "2d", 0.5, 0, 0.5], ["F", "4e", 0.1388, 0.0575, 0.265], ["F", "4e", 0.2662, 0.6821, 0.0628], ["F", "4e", 0.3962, 0.2075, 0.0707]], "relaxed_in": "r²SCAN+U (U = 2.4 eV on Ni)", "starting_structure": "a calculated one from the Alexandria database"}, "values": {"magnetic_order": "antiferromagnetic", "kind_of_order_is_decided_in_this_method": true, "net_moment_μB_per_formula_unit": 0.0, "site_moments_μB": {"Ni": [1.75, -1.75]}, "list_of_orders": [{"order": "spins opposed in all of the Ni–Ni pairs at 5.49 Å, half at 5.60 Å and all at 5.75 Å", "energy_meV_per_magnetic_atom": -0.7}, {"order": "spins opposed in none of the Ni–Ni pairs at 5.49 Å, half at 5.60 Å and all at 5.75 Å", "energy_meV_per_magnetic_atom": -0.6}, {"order": "the ground state's order (spins opposed in none of the Ni–Ni pairs at 5.49 Å, all at 5.60 Å and none at 5.75 Å)", "energy_meV_per_magnetic_atom": -0.6}, {"order": "spins opposed in all of the Ni–Ni pairs at 5.49 Å, none at 5.60 Å and none at 5.75 Å", "energy_meV_per_magnetic_atom": -0.4}, {"order": "parallel spins", "energy_meV_per_magnetic_atom": 0}]}, "ground_state": {"method": "r²SCAN+U", "program": "dft", "energy_above_hull_meV_per_atom": 20}, "notes_on_the_results": {"notes": ["By their coarse meshes of k-points, the list's energies can be several meV off.", "The lowest orders that were compared lie within 1 meV per magnetic atom of each other, so in this method the crystal would order only below about 10 K, if at all, unless other pairs of spins couple more strongly.", "Spins are parallel out to 5.49 Å, and opposed in all of the Ni–Ni pairs at 5.60 Å and in all at 5.63 Å. The spins form alternating (001) layers, 4.0 Å apart.", "This is the lowest state found from nine collinear starts. The list's distances and energies, per Ni, are from rougher runs with fewer k-points, on the structure relaxed from parallel spins. With the full k-points, and relaxed only where that promised a gain, this state lies 0.6 meV per Ni below parallel spins. Relaxing this order promised next to no gain, so its structure is the one to which the parallel start relaxed. The order that is lowest in the list has no final run to set against this one, so the pattern of the opposed spins is in doubt. The list leaves out further states, from −0.4 up."]}}